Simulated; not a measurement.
{"material": "amorphous Si₇₁B₂₉ oxide", "family": "silicate glasses and oxynitrides", "design": {"base": "Si", "second": "B", "second_percent": 29, "third": null, "third_percent": 0, "fourth": null, "fourth_percent": 0, "nitrogen": 0}, "nominal_atomic_percent": {"B": 10.16, "O": 64.97, "Si": 24.87}, "method": "One cell of this glass, which learned potentials quenched from the melt and DFT then relaxed. One cell's values scatter about the glass's. Springs kept the hot anions from pairing. So fast a quench leaves more disorder than a real glass has, and the composition may really crystallise or unmix. VASP then calculated the cells in r²SCAN+rVV10 at one k-point, without spin. A cell counts as relaxed if no force is over 0.15 eV/Å. A learned potential proposes how the ions follow a strain or a field, and directions in which it slides are pinned. That can leave one cell's modulus a fifth too high. The moduli are Voigt's averages, an upper bound. Neighbours are counted within 1.32 times the cation's usual distance to its three nearest anions, and their means are over the cations. The mean bond length averages each kind of bond's median. The formation energy is from the elements' crystals and molecules, whose runs had their own cutoff and k-meshes, with no correction. The electrons' responses are plain r²SCAN's. The spectrum is of independent electrons on a finer mesh, with the empty bands raised by HSE06's shift. Tauc's line is fitted where α is 30,000 to 200,000 per cm, and no gap is given where it ends well below the cells' lowest transitions. The index is at 633 nm, from ε∞ in a finite field, with that spectrum's dispersion.", "check_against_measurements": {"summary": "Against measurements on dense films and bulk glasses of oxides and oxynitrides, this method's mean error, and its root-mean-square error in a change, were: density 1% low and 5% (45 cases); Young's modulus 18% low and 21% (29 cases); index 1% high and 3% (34 cases); dielectric constant κ 3% low and 37% (76 cases); Tauc gap 13% low and 23% (31 cases, and 1 with no value). Over amorphous materials of all sorts, they were 1% high and 2% for 50 bond lengths, and 1% high and 13% for 53 coordination numbers. No formation energy or thermal conductivity was compared.", "properties": {"density": {"bar": "met", "least_change_taken_as_resolved": "12%"}, "Young's modulus": {"bar": "missed, with an error in a change of 21% (23% among films), against a bar of 11% and 64% for predicting no change", "least_change_taken_as_resolved": "26%"}, "refractive index": {"bar": "missed, with an error in a change of 4.1% among films, against a bar of 3.5% and 19% for predicting no change", "least_change_taken_as_resolved": "7%"}, "dielectric constant κ": {"bar": "missed, with an error in a change of 37% (45% among films), against a bar of 15% and 90% for predicting no change", "least_change_taken_as_resolved": "57%"}, "Tauc gap": {"bar": "missed, with an error in a change of 23%, against a bar of 9% and 39% for predicting no change", "least_change_taken_as_resolved": "26%"}, "mean bond length": {"bar": "missed, with an error in a change of 2.7% among films, against a bar of 2% and 22% for predicting no change", "least_change_taken_as_resolved": "4%"}, "mean coordination number": {"bar": "missed, with an error in a change of 13% (15% among films), against a bar of 10% and 69% for predicting no change", "least_change_taken_as_resolved": "17%"}}}, "atoms_in_the_cell": {"B": 10, "O": 63, "Si": 24}, "density_g_per_cm3": 2.193, "youngs_modulus_gpa": 59.916, "mean_coordination": 3.706, "mean_bond_length_angstrom": 1.559, "formation_energy_ev_per_atom": -2.867, "bulk_modulus_gpa": 37.435, "shear_modulus_gpa": 24.292, "failures": [], "structure_from_the_learned_potential": {"cubic_cell_side_angstrom": 11.055, "positions_angstrom": {"B": [[3.266, 7.528, 0.333], [2.558, 1.43, 2.111], [6.829, 9.841, 5.628], [7.268, 4.051, 10.364], [5.426, 7.306, 10.851], [4.986, 6.204, 3.369], [0.607, 2.61, 1.222], [2.463, 7.945, 6.924], [0.068, 9.936, 10.853], [3.742, 1.935, 4.229]], "O": [[4.371, 6.68, 0.376], [0.785, 1.5, 6.142], [7.83, 9.306, 4.886], [0.115, 5.218, 9.738], [0.79, 4.017, 5.524], [2.562, 7.633, 10.249], [7.117, 10.876, 6.469], [5.112, 8.38, 10.046], [10.312, 2.507, 1.305], [10.146, 8.556, 5.94], [7.605, 8.825, 9.522], [1.225, 3.272, 0.188], [6.424, 0.571, 2.516], [10.144, 6.388, 7.559], [2.336, 8.832, 7.964], [9.278, 3.964, 4.706], [7.156, 3.782, 6.414], [9.825, 9.073, 3.296], [3.745, 2.493, 9.725], [1.453, 5.724, 0.908], [2.972, 2.573, 5.139], [5.668, 10.51, 8.673], [4.223, 3.512, 1.248], [5.089, 2.126, 4.315], [6.71, 6.98, 0.081], [9.972, 10.391, 10.288], [9.248, 2.096, 6.511], [9.96, 10.983, 5.145], [5.449, 6.982, 4.41], [0.188, 4.76, 3.036], [4.771, 4.134, 7.916], [1.373, 7.274, 6.448], [8.591, 8.538, 0.924], [6.38, 10.263, 0.253], [2.979, 8.275, 1.438], [1.264, 10.007, 10.158], [2.674, 4.802, 9.633], [5.656, 1.637, 0.132], [3.255, 1.131, 3.241], [8.004, 0.466, 8.857], [10.278, 6.902, 1.777], [6.62, 3.111, 2.336], [10.498, 6.211, 5.008], [1.317, 1.977, 2.205], [6.038, 1.873, 7.749], [3.656, 6.25, 3.065], [8.178, 1.175, 0.64], [2.3, 3.207, 7.565], [9.92, 1.873, 9.832], [5.548, 9.38, 5.544], [6.21, 4.46, 0.054], [3.702, 7.717, 6.39], [7.63, 1.979, 4.474], [1.326, 7.209, 3.141], [3.12, 1.182, 0.885], [0.207, 7.871, 9.286], [8.434, 3.736, 10.997], [9.053, 6.689, 10.001], [3.46, 8.695, 4.008], [10.385, 0.141, 7.793], [5.793, 5.427, 2.612], [7.182, 3.94, 9.007], [0.04, 9.345, 1.029]], "Si": [[6.191, 9.566, 9.86], [4.15, 2.225, 0.203], [1.387, 4.766, 10.631], [8.058, 7.759, 10.666], [4.567, 8.183, 5.105], [6.425, 1.927, 3.421], [1.711, 2.82, 6.103], [10.357, 0.91, 6.367], [5.687, 4.193, 1.567], [6.265, 3.474, 7.757], [6.677, 0.645, 0.905], [1.633, 8.625, 9.401], [8.298, 2.99, 5.542], [10.816, 7.132, 6.276], [3.385, 3.675, 8.678], [0.554, 6.113, 2.216], [10.715, 4.679, 4.58], [10.408, 6.511, 9.15], [2.855, 7.657, 2.927], [9.589, 0.435, 9.16], [9.445, 9.483, 4.81], [9.197, 2.341, 0.158], [6.705, 0.432, 7.901], [9.939, 8.492, 1.802]]}}, "structure_relaxed_by_dft": {"cubic_cell_side_angstrom": 11.066, "positions_angstrom": {"B": [[3.266, 7.514, 0.319], [2.567, 1.428, 2.11], [6.831, 9.856, 5.639], [7.277, 4.067, 10.374], [5.426, 7.301, 10.87], [4.987, 6.213, 3.381], [0.613, 2.619, 1.222], [2.456, 7.958, 6.928], [0.07, 9.942, 10.867], [3.751, 1.935, 4.237]], "O": [[4.369, 6.656, 0.363], [0.784, 1.507, 6.154], [7.837, 9.336, 4.889], [0.112, 5.222, 9.747], [0.802, 4.027, 5.526], [2.563, 7.628, 10.246], [7.114, 10.878, 6.501], [5.103, 8.4, 10.097], [10.326, 2.527, 1.3], [10.143, 8.556, 5.94], [7.595, 8.828, 9.532], [1.235, 3.284, 0.19], [6.437, 0.58, 2.525], [10.16, 6.39, 7.562], [2.32, 8.841, 7.971], [9.303, 3.954, 4.71], [7.173, 3.787, 6.417], [9.827, 9.08, 3.295], [3.761, 2.507, 9.733], [1.456, 5.739, 0.898], [2.973, 2.569, 5.145], [5.671, 10.534, 8.712], [4.228, 3.509, 1.249], [5.101, 2.13, 4.326], [6.716, 6.977, 0.077], [9.987, 10.408, 10.301], [9.255, 2.089, 6.525], [9.98, 10.989, 5.154], [5.447, 6.987, 4.427], [0.202, 4.764, 3.034], [4.775, 4.136, 7.909], [1.367, 7.281, 6.449], [8.604, 8.536, 0.915], [6.405, 10.273, 0.27], [2.988, 8.265, 1.427], [1.269, 10.012, 10.172], [2.675, 4.808, 9.631], [5.664, 1.633, 0.134], [3.275, 1.136, 3.236], [8.014, 0.467, 8.88], [10.288, 6.902, 1.778], [6.618, 3.119, 2.344], [10.51, 6.21, 5.006], [1.324, 1.978, 2.201], [6.06, 1.883, 7.77], [3.654, 6.262, 3.073], [8.187, 1.191, 0.642], [2.303, 3.206, 7.573], [9.937, 1.879, 9.844], [5.549, 9.396, 5.542], [6.221, 4.467, 0.062], [3.697, 7.733, 6.391], [7.645, 1.977, 4.482], [1.326, 7.219, 3.138], [3.126, 1.18, 0.877], [0.202, 7.873, 9.312], [8.448, 3.748, 11.0], [9.053, 6.691, 9.998], [3.469, 8.709, 4.001], [10.392, 0.138, 7.805], [5.787, 5.436, 2.615], [7.184, 3.966, 9.014], [0.037, 9.345, 1.03]], "Si": [[6.19, 9.578, 9.892], [4.158, 2.223, 0.201], [1.391, 4.774, 10.636], [8.061, 7.759, 10.672], [4.568, 8.199, 5.11], [6.436, 1.936, 3.431], [1.716, 2.825, 6.108], [10.37, 0.907, 6.377], [5.689, 4.202, 1.57], [6.279, 3.486, 7.762], [6.691, 0.65, 0.913], [1.63, 8.631, 9.413], [8.316, 2.988, 5.55], [10.824, 7.136, 6.273], [3.392, 3.681, 8.679], [0.559, 6.118, 2.212], [10.736, 4.679, 4.578], [10.414, 6.514, 9.156], [2.854, 7.67, 2.924], [9.601, 0.439, 9.175], [9.453, 9.494, 4.811], [9.208, 2.353, 0.157], [6.712, 0.434, 7.929], [9.948, 8.493, 1.804]]}}, "run_times": ["melt and quench on the learned potential PET-MAD-S 1.6, 4 runs (97 to 100 atoms): 4,007 to 4,420 s each on 4 vCPUs (AMD EPYC, Intel Xeon).", "r²SCAN+rVV10 relaxation in VASP, 6 runs (97 to 100 atoms): 231 to 648 s each on 16 vCPUs (AMD EPYC, Intel Xeon).", "r²SCAN response to a field in VASP, 4 runs (97 to 100 atoms): 569 to 1,422 s each on 16 vCPUs (AMD EPYC, Intel Xeon).", "r²SCAN response to a field in VASP (again, by damped steps, as the Born charges had missed their sum rule), 3 runs (97 to 100 atoms): 1,090 to 2,147 s each on 16 vCPUs (AMD EPYC, Intel Xeon).", "r²SCAN+rVV10 force constants in VASP, 4 runs (97 to 100 atoms): 426 to 659 s each on 16 vCPUs (AMD EPYC, Intel Xeon).", "r²SCAN+rVV10 elastic constants in VASP, 6 runs (97 to 100 atoms): 658 to 1,314 s each on 16 vCPUs (AMD EPYC, Intel Xeon).", "HSE06 levels in VASP, 4 runs (97 to 100 atoms): 112 to 156 s each on 16 vCPUs (AMD EPYC, Intel Xeon).", "r²SCAN optical spectrum in VASP, 4 runs (97 to 100 atoms): 348 to 626 s each on 16 vCPUs (AMD EPYC, Intel Xeon).", "melt and quench on the learned potential PET-MAD-S 1.6 (with VASP's single points, to correct its pressure), 2 runs (97 to 100 atoms): 2,573 to 3,100 s each on 4 vCPUs (Intel Xeon)."]}